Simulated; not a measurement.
{"formula": "Nb4Mn2Si5", "space_group": "Ibam", "property": "Bader charges", "method": {"name": "r²SCAN, with Bader's analysis of the density", "program": "our DFT code", "known_error": "In our tests on over 100 crystals, our DFT code's and VASP's mean charges of an element differed by 0.01 e in the median, and by about 0.3 e at most, in perchlorates, where our DFT code's match a calculation with all the electrons."}, "notes": ["Sites are numbered by element in the order of the structure's list, and are given only where an element's atoms differ by 0.05 e or more.", "A Bader charge is not an oxidation state: in a salt it's usually smaller, and in an alloy it also counts how the atoms share the space.", "Our own script averages the atoms' charges, and gives any maximum of the density on a bond between two like atoms of a non-metal or metalloid to those atoms.", "Electrons between the atoms, as in an electride, count as an atom's unless the density has a maximum there.", "The remaining notes are on the crystal's structure and ground state.", "r²SCAN can give a metal moments that are too large, or that the real one lacks, and can choose the wrong order."], "structure": {"cell": {"a": 7.91, "b": 16.14, "c": 4.986}, "sites": [["Nb", "8j", 0.1128, 0.1417, 0], ["Nb", "8j", 0.2438, 0.4368, 0], ["Mn", "8g", 0, 0.3062, 0.25], ["Si", "4a", 0, 0, 0.25], ["Si", "8j", 0.0814, 0.5704, 0], ["Si", "8j", 0.2045, 0.782, 0]], "relaxed_in": "r²SCAN", "starting_structure": "a calculated one from the Alexandria database"}, "values": {"mean_charges_e": {"Nb": 0.89, "Mn": 0.3, "Si": -0.83}, "charges_of_unlike_sites_e": {"Nb1": 0.95, "Nb2": 0.82, "Si1": -1.06, "Si2": -0.69, "Si3": -0.86}, "mean_basin_volumes_Å3": {"Nb": 14.2, "Mn": 11.3, "Si": 16.0}}, "ground_state": {"method": "r²SCAN", "program": "our DFT code", "energy_above_hull_meV_per_atom": 23, "magnetic_order": "antiferromagnetic"}, "run_times": {"this_property": ["Our DFT code, r²SCAN single point with Bader charges (22 atoms, 320 k-points, spin-polarised): 1.8 min on 16 vCPUs (AMD EPYC)."]}}